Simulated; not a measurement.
{"fragment": "Ni(iPr-amd)2", "formula": "NiC16H34N4", "covered_by": "H*, 14 in the cell, or 8.5 a nm²", "abbreviations": {"iPr-amd": "N,N'-diisopropylacetamidinate, C8H17N2"}, "face": "NiAl(110)", "about": "Part of a network of reactions for the thermal atomic layer deposition of NiAl on itself. The slab was cut from the crystal at rev-vdW-DF2's lattice (a = 2.881 Å), and is 6.2 Å thick, with its lowest 50% of atoms held and Al and Ni outermost. In rev-vdW-DF2 it had the lowest surface energy of 8 endings of 5 low-index faces that aren't polar, each in its smallest cell, at chemical potentials midway between those of the film's equilibria with its two neighbouring solids. In rev-vdW-DF2's tests of this slab with Cl, CO and an adatom, a finer k-mesh than the energies' moved an energy of adsorption by up to 0.02 eV (1.2%), a wider cell (where the site was the same) by 0.01 eV (1.1%), and more held layers by 0.04 eV (2.9%), where the percentages are of those energies' mean size.", "method": "Plane-wave PAW DFT in our DFT code. rev-vdW-DF2 made the structures and vibrations, from starts that learned potentials proposed, and r²SCAN+rVV10, optB88-vdW and RPBE are single points on those structures. optB88-vdW is close kin to rev-vdW-DF2, so their agreement shows little. RPBE has no dispersion, so it binds large fragments too weakly, to the slab and to each other. A star marks what is adsorbed. Energies are electronic, with no zero-point energy unless they say so. PET-MAD ran with D3 dispersion. The slab is Al56Ni56, with its lowest 56 atoms held, in a cell of 1.64 nm² by 27.5 Å, with a dipole correction. Its k-mesh is 2×2 shifted for structures and 3×3 for energies, which are extrapolated from a Gaussian smearing of 0.2 eV. Each energy had a search for lower electronic states. rev-vdW-DF2's also tested for a magnet, and the other methods have spin only where it found one. In a bond or a structure the slab's atoms are marked (s) and the layer's (l), and z is from the slab's highest atom under the layer alone. Atoms count as bonded within 1.22 times the sum of their covalent radii plus 0.1 Å, and hollows of different stacking aren't told apart. Wavenumbers are with the slab held still, so by the reduced mass the stretch of a bond to one of its atoms is too low, by up to about half where that atom is much the lighter. The layer is held still too, so the stretch of a heavy atom's bond to one of its light atoms can be several times too low. The layer's copies are spectators, and whatever the equation names is added to them. Every structure has that same count, which stay whole on the slab but are arranged anew, and its energy is taken against the layer alone, as its own search arranged it, which needn't be the lowest way. What is added can squeeze the spectators into the rest of a small cell, which can cost more than on a wide face at this coverage. Only a metal atom that is added, bare or in a complex, may bond to spectators, and not if one of its ligands is their like. Any other bond to one counts as another species, and so as another step. Whether such a layer would form, or last at a process's temperature, isn't tested here.", "the_layer_alone_in_rev-vdW-DF2": {"copies_by_their_bonds": {"H to 1 Al and 2 Ni": 14}}, "known_errors": ["Against 9 binding energies of H, O and small molecules on Ru, Rh and Ir, derived from measurements, the mean absolute error was 0.33 eV (29% of the mean size) in rev-vdW-DF2, 0.49 (43%) in r²SCAN+rVV10, 0.33 (29%) in optB88-vdW and 0.29 (25%) in RPBE. In rev-vdW-DF2, all of them were too strong. RPBE's error is mostly that of NH₃ and two alkanes, which it binds too weakly or not at all. In rev-vdW-DF2, 7 differences between them of over 0.2 eV (0.61 on average) were 25% off, and 100% had the right sign. So rev-vdW-DF2 missed our pass mark (0.2 eV and 25%, with differences under 50% off and 85% right in sign). Trends between faces are barely tested. No measured case had a halogen, a precursor or a large ligand, or was on Mo or a compound.", "In all 26 whole reactions that were checked against tabulated enthalpies (of metal halides, carbonyls and RuO₄), all four methods put the way from the gaseous precursor to the film too far uphill, by a mean 1.6 to 1.9 eV a molecule (47% to 57% of the mean size). Their spread doesn't show this error, and how it's shared among the steps is unknown.", "That check is of clean faces. Among spectators only two values were checked, water's binding among O on Ru and CO's barrier to burning among O on Rh (with 0.44 of a layer, against the measured 0.5), and the mean absolute error was 0.18 eV (20% of the mean size) in rev-vdW-DF2, 0.33 (37%) in r²SCAN+rVV10, 0.18 (21%) in optB88-vdW and 0.27 (30%) in RPBE. These are too few for a pass.", "A lower arrangement may exist. A fragment that is no step's reactant has seldom had such a start.", "Of 161 random states and tops on covered faces, a search twice as long from another seed found one lower by over 0.1 eV for 29 (18%), by 1.12 eV at most, and only a higher one for 25. It found one for 1 of the 2 that had none.", "In 14 random cases with no spin in the narrower cells, VASP's r²SCAN+rVV10 gave the saddles' heights over their two ends within 0.008 eV of this program's on average (1.0% of their mean size), and 0.04 eV at worst."], "search": "The learned potential PET-MAD relaxed 56 starts, and then 32 changes to the lowest. The starts brought the free molecule down onto the layer or into a hole in it, or took its poses from the clean face, so a lower form may lie behind a barrier. One more had DFT's state on the clean face, held while the spectators settled. Another learned potential relaxed the lowest again. DFT relaxed 6 of the proposed structures. The given state is from one that was taken from the path of a step.", "reaction": "Ni(iPr-amd)2(g) → Ni(iPr-amd)2*", "its_energy_eV": {"covered": {"rev-vdW-DF2": -1.91, "r²SCAN+rVV10": -2.05, "optB88-vdW": -2.35, "RPBE": 1.24, "range": "3.59 eV, 190% of their mean size (0.44 eV without RPBE)", "signs": "differ, but only by RPBE's"}, "clean": {"rev-vdW-DF2": -2.07, "r²SCAN+rVV10": -2.23, "optB88-vdW": -2.36, "RPBE": 1.0}}, "rise_from_the_clean_face_eV": {"rev-vdW-DF2": 0.16, "r²SCAN+rVV10": 0.18, "optB88-vdW": 0.02, "RPBE": 0.25, "range": "0.23 eV, 151% of their mean size (0.16 eV without RPBE)", "signs": "too near zero to tell"}, "in_rev-vdW-DF2": {"bonded": "Ni to 2 Al and 2 Ni; N to 1 Al (×2)", "bonded_on_the_clean_face": "Ni to 2 Al and 2 Ni; N to 1 Al (×2)", "bonds_to_the_slab_Å": {"Ni1–Al(s)": [2.43, 2.71], "Ni1–Ni(s)": [2.54, 2.67], "N18–Al(s)": [1.95], "N45–Al(s)": [1.99]}, "own_bonds_Å": {"C2–C6": 1.52, "Ni1–N7": 1.97, "C6–N7": 1.34, "N7–C8": 1.5, "C8–C10": 1.52, "C8–C14": 1.53, "C6–N18": 1.36, "N18–C19": 1.49, "C19–C21": 1.53, "C19–C25": 1.54, "C29–C33": 1.51, "C33–N34": 1.28, "N34–C35": 1.47, "C35–C37": 1.54, "C35–C41": 1.53, "Ni1–N45": 2.12, "C33–N45": 1.43, "N45–C46": 1.5, "C46–C48": 1.54, "C46–C52": 1.53}, "bader_charge_e": -1.36, "bader_charges_e": {"Ni1": 0.14, "C2": 0.01, "C6": 0.98, "N7": -1.09, "C8": 0.33, "C10": -0.01, "C14": 0.01, "N18": -1.33, "C19": 0.33, "C21": 0.03, "C25": 0.01, "C29": 0.0, "C33": 0.98, "N34": -1.13, "C35": 0.35, "C37": 0.02, "C41": 0.01, "N45": -1.28, "C46": 0.32, "C48": 0.01, "C52": 0.02}, "work_function_eV": {"the_layer_alone": 4.46, "with_it": 3.5}, "moment_of_the_cell_μB": 0.59, "to_the_nearest_spectators_Å": ["H42–H(l) 2.22", "H51–H(l) 2.27", "H47–H(l) 2.27"], "structure_Å": "Ni1 0.00 0.00 1.94; C2 3.34 -1.16 4.47; H3 4.24 -1.67 4.10; H4 3.67 -0.35 5.13; H5 2.78 -1.87 5.09; C6 2.56 -0.61 3.29; N7 1.30 -0.98 3.05; C8 0.74 -2.05 3.93; H9 1.53 -2.79 4.13; C10 -0.38 -2.83 3.24; H11 0.01 -3.38 2.37; H12 -0.79 -3.57 3.94; H13 -1.18 -2.16 2.91; C14 0.23 -1.46 5.25; H15 -0.16 -2.26 5.90; H16 -0.57 -0.75 5.04; H17 1.02 -0.92 5.80; N18 3.23 0.24 2.47; C19 4.30 1.12 3.01; H20 4.60 1.71 2.11; C21 3.75 2.18 3.96; H22 4.55 2.89 4.23; H23 3.37 1.74 4.90; H24 2.93 2.73 3.48; C25 5.62 0.50 3.52; H26 5.59 0.26 4.59; H27 5.88 -0.41 2.96; H28 6.43 1.22 3.36; C29 -3.34 2.17 3.63; H30 -3.12 2.57 4.63; H31 -4.32 1.68 3.67; H32 -3.40 3.01 2.93; C33 -2.27 1.19 3.20; N34 -2.23 -0.06 3.45; C35 -3.21 -0.78 4.28; H36 -2.75 -1.77 4.43; C37 -3.40 -0.19 5.69; H38 -3.87 -0.94 6.34; H39 -4.04 0.70 5.70; H40 -2.43 0.08 6.14; C41 -4.55 -1.04 3.59; H42 -4.39 -1.54 2.63; H43 -5.12 -0.12 3.40; H44 -5.17 -1.70 4.21; N45 -1.18 1.70 2.42; C46 -0.34 2.71 3.15; H47 0.51 2.89 2.47; C48 -0.98 4.08 3.44; H49 -0.17 4.82 3.59; H50 -1.59 4.07 4.35; H51 -1.59 4.44 2.60; C52 0.21 2.14 4.46; H53 0.87 2.88 4.94; H54 0.79 1.22 4.28; H55 -0.60 1.91 5.16; Al(s) -1.40 1.78 0.45; Al(s) 0.79 -1.37 0.10; Ni(s) 0.98 1.17 -0.09; Ni(s) -1.64 -0.69 -0.06; Al(s) 3.15 0.22 0.51; H(l) -5.29 -2.67 0.94; H(l) -2.88 3.80 0.85; H(l) 1.95 2.18 0.86"}, "notes": ["Ni(iPr-amd)2* is bound differently on the clean face (Ni to 2 Al and 2 Ni; N to 1 Al (×2)), so the two faces' values are of unlike states."], "run_times": ["a search for a fragment's layers with the learned potential PET-MAD (151 atoms): 2,914 s on 16 vCPUs (AMD EPYC).", "anneals by molecular dynamics, and relaxations with a learned potential, and not DFT (126 atoms): 68 s on one shared H100.", "relaxations with a learned potential, and not DFT, 2 runs (126 to 181 atoms): 1 to 4 s each on one shared H100.", "rev-vdW-DF2 relaxation of a slab in our DFT code, 11 runs (126 to 181 atoms): 67 to 1,438 s each on 16 vCPUs (AMD EPYC, AMD EPYC 9755, Intel Xeon).", "rev-vdW-DF2 single point on a slab in our DFT code, with a search for lower electronic states, 3 runs (126 atoms): 195 to 509 s each on 16 vCPUs (AMD EPYC, Intel Xeon).", "a search for a fragment's poses with the learned potential PET-MAD (167 atoms): 935 s on 16 vCPUs (AMD EPYC).", "a search for a fragment's poses among spectators with the learned potential PET-MAD, 2 runs (181 atoms): 980 to 1,063 s each on 16 vCPUs (AMD EPYC).", "a search for spectators' places around a held fragment with the learned potential PET-MAD (181 atoms): 208 s on 16 vCPUs (AMD EPYC).", "r²SCAN+rVV10 single point on a slab in our DFT code, with a search for lower electronic states (126 atoms): 1,145 s on 16 vCPUs (Intel Xeon).", "optB88-vdW single point on a slab in our DFT code, with a search for lower electronic states (126 atoms): 75 s on 16 vCPUs (AMD EPYC).", "RPBE single point on a slab in our DFT code, with a search for lower electronic states (126 atoms): 179 s on 16 vCPUs (Intel Xeon).", "rev-vdW-DF2 single point on a slab in our DFT code, with a search for lower electronic states (181 atoms): 530 s on 32 vCPUs (AMD EPYC 9755).", "rev-vdW-DF2 force constants of an adsorbate by finite differences in our DFT code, 10 runs (181 atoms): 3,377 to 4,971 s each on 16 vCPUs (AMD EPYC 9755).", "r²SCAN+rVV10 single point on a slab in our DFT code, with a search for lower electronic states (181 atoms): 678 s on 32 vCPUs (AMD EPYC 9755).", "optB88-vdW single point on a slab in our DFT code, with a search for lower electronic states (181 atoms): 515 s on 32 vCPUs (AMD EPYC 9755).", "RPBE single point on a slab in our DFT code, with a search for lower electronic states (181 atoms): 387 s on 32 vCPUs (AMD EPYC 9755)."]}